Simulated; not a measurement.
{"conductor": "IrAl (CsCl type)", "space_group": "Pm-3m (221)", "shape": "a free-standing (110) film", "atoms_in_the_bare_cut's_repeat": "Al4Ir4", "nominal_thickness_nm_at_r²SCAN's_lattice": 0.85, "series": ["The (110) films of IrAl (CsCl type)"], "about": "The ballistic conductance counts the channels that are open along the current, with the atoms at rest. It's the most that this perfect periodic structure could pass, with ideal contacts, and isn't a resistivity: a real line conducts far less once it's longer than a mean free path, and roughness can scatter its surface's states most.", "method": "Plane-wave PAW DFT in VASP, in r²SCAN, PBEsol, RPBE and PBEsol+SOC, at 450 eV, with the datasets Al and Ir, about 15 Å of vacuum and no dipole correction. The structure is r²SCAN's, and in PBEsol and RPBE it's scaled evenly to that method's own bulk volume, without being relaxed again. PBEsol+SOC adds spin–orbit coupling to PBEsol's converged potential, without further self-consistency. The self-consistent run, which gives the work function, has a Gaussian smearing of 0.06 eV, and k-points that span 60 Å or more. In its fixed potential we took the bands and their slopes at 492 k-points in r²SCAN, on a mesh that is 2 times as fine near the Fermi level. Our own script then continued each level linearly across its cell of that mesh, found the chemical potential at 300 K, and averaged the number of open channels over the electrons' energies. The bulk's values are calculated likewise, along the same direction. The nominal thickness is that of a layer that holds the conductor's atoms at the bulk's mean volume for an atom. The excess energy is at 0 K, over as much of the bulk crystal as its atoms make. 1 fΩ m² is 10⁻¹⁵ Ω m², and one quantum is 77.5 µS.", "structure_found_by": "It's a flat cut through the crystal. It keeps r²SCAN's bulk lattice along its plane, in the shortest repeat. PBEsol relaxed all its atoms, both as cut and from a shaken start with no symmetry. The shaken one ended no lower, to within 5 meV, so r²SCAN then relaxed the other. Longer repeats and other packings weren't searched, so it needn't be the lowest form, and a real film might reconstruct or break up. r²SCAN's relaxation has 0.1 eV of smearing, and k-points that span 40 Å or more. With those it also tried a start with parallel moments and one with mixed signs. No moment of 0.1 μB stayed that lowers the cell by 3 meV, so the final runs start with no spin.", "tests": "Our sums gave free electrons' exact conductance within 1% in one, two and three dimensions, but they can miscount at a node or a small gap, usually upwards, unless the mesh there is very fine. Several metals' bulk conductances are within about 1% of those that a second code, our DFT code, gave by another method, and CoSi's and CuAl2's within 3%. A finer mesh moved most tested bulks' by at most about 1%. In seven films, of Cu, Ru, Mo, NiAl, MoP, CoSi and NbAs, a cutoff of 600 eV, 5 Å more vacuum, denser k-points or a finer mesh for the bands moved r²SCAN's conductance by at most 1.1%, its excess energy by 0.4% and its work function by 0.03 eV (0.7%). ", "lab_check": "The conductance hasn't been checked against measurements. The work functions missed our check, on 24 clean faces of ten elements, in films of 1.5 nm or more, against Derry, Kern and Worth's recommended values (as arXiv:1902.07811 quotes them). On average r²SCAN's were 0.28 eV (5.9%) off, PBEsol's 0.20 eV (4.2%) and RPBE's 0.41 eV (8.7%), mostly too low, where our mark was 5%. Their changes between faces were 38 to 43% off, against a mark of 35%, though about 89% had the right sign.", "results": {"r²SCAN": {"ballistic_conductance_along": {"[001]": {"in_quanta_of_2e2_over_h_per_nm_of_width": 9.21, "per_area_of_the_cross_section_per_fOhm_m2": 0.843, "the_bulk's_per_fOhm_m2": 0.322, "over_the_bulk's": 2.61, "quanta_with_the_chemical_potential_shifted_by_eV": {"-0.2": 10.7, "-0.1": 9.79, "+0.1": 8.55, "+0.2": 8.06}, "conductivity_over_the_bulk's_if_all_states_had_one_lifetime": 2.35}, "[1-10]": {"in_quanta_of_2e2_over_h_per_nm_of_width": 6.35, "per_area_of_the_cross_section_per_fOhm_m2": 0.581, "the_bulk's_per_fOhm_m2": 0.306, "over_the_bulk's": 1.9, "quanta_with_the_chemical_potential_shifted_by_eV": {"-0.2": 7.21, "-0.1": 6.7, "+0.1": 6.02, "+0.2": 5.61}, "conductivity_over_the_bulk's_if_all_states_had_one_lifetime": 1.56}}, "density_of_states_at_the_chemical_potential_per_eV_and_atom_of_the_conductor": 0.376, "the_bulk's_density_of_states": 0.181, "work_function_eV": 5.14, "excess_energy_eV_per_atom": 0.421, "excess_energy_per_nominal_surface_J_m2": 2.13}, "PBEsol": {"lengths_scaled_by": 0.9989, "ballistic_conductance_along": {"[001]": {"in_quanta_of_2e2_over_h_per_nm_of_width": 9.37, "per_area_of_the_cross_section_per_fOhm_m2": 0.858, "the_bulk's_per_fOhm_m2": 0.343, "over_the_bulk's": 2.51, "quanta_with_the_chemical_potential_shifted_by_eV": {"-0.2": 11.0, "-0.1": 10.0, "+0.1": 8.69, "+0.2": 8.03}, "conductivity_over_the_bulk's_if_all_states_had_one_lifetime": 2.2}, "[1-10]": {"in_quanta_of_2e2_over_h_per_nm_of_width": 6.45, "per_area_of_the_cross_section_per_fOhm_m2": 0.591, "the_bulk's_per_fOhm_m2": 0.321, "over_the_bulk's": 1.84, "quanta_with_the_chemical_potential_shifted_by_eV": {"-0.2": 7.44, "-0.1": 6.87, "+0.1": 6.13, "+0.2": 5.64}, "conductivity_over_the_bulk's_if_all_states_had_one_lifetime": 1.45}}, "density_of_states_at_the_chemical_potential_per_eV_and_atom_of_the_conductor": 0.406, "the_bulk's_density_of_states": 0.194, "work_function_eV": 5.17, "excess_energy_eV_per_atom": 0.43, "excess_energy_per_nominal_surface_J_m2": 2.18}, "RPBE": {"lengths_scaled_by": 1.0122, "ballistic_conductance_along": {"[001]": {"in_quanta_of_2e2_over_h_per_nm_of_width": 9.17, "per_area_of_the_cross_section_per_fOhm_m2": 0.829, "the_bulk's_per_fOhm_m2": 0.345, "over_the_bulk's": 2.4, "quanta_with_the_chemical_potential_shifted_by_eV": {"-0.2": 10.9, "-0.1": 9.87, "+0.1": 8.43, "+0.2": 7.84}, "conductivity_over_the_bulk's_if_all_states_had_one_lifetime": 2.1}, "[1-10]": {"in_quanta_of_2e2_over_h_per_nm_of_width": 6.32, "per_area_of_the_cross_section_per_fOhm_m2": 0.571, "the_bulk's_per_fOhm_m2": 0.321, "over_the_bulk's": 1.78, "quanta_with_the_chemical_potential_shifted_by_eV": {"-0.2": 7.36, "-0.1": 6.75, "+0.1": 5.91, "+0.2": 5.46}, "conductivity_over_the_bulk's_if_all_states_had_one_lifetime": 1.38}}, "density_of_states_at_the_chemical_potential_per_eV_and_atom_of_the_conductor": 0.429, "the_bulk's_density_of_states": 0.21, "work_function_eV": 4.94, "excess_energy_eV_per_atom": 0.353, "excess_energy_per_nominal_surface_J_m2": 1.74}, "PBEsol+SOC": {"lengths_scaled_by": 0.9989, "ballistic_conductance_along": {"[001]": {"in_quanta_of_2e2_over_h_per_nm_of_width": 9.03, "per_area_of_the_cross_section_per_fOhm_m2": 0.827, "the_bulk's_per_fOhm_m2": 0.326, "over_the_bulk's": 2.54, "quanta_with_the_chemical_potential_shifted_by_eV": {"-0.2": 10.3, "-0.1": 9.57, "+0.1": 8.53, "+0.2": 8.09}, "conductivity_over_the_bulk's_if_all_states_had_one_lifetime": 2.16}, "[1-10]": {"in_quanta_of_2e2_over_h_per_nm_of_width": 4.79, "per_area_of_the_cross_section_per_fOhm_m2": 0.439, "the_bulk's_per_fOhm_m2": 0.307, "over_the_bulk's": 1.43, "quanta_with_the_chemical_potential_shifted_by_eV": {"-0.2": 5.67, "-0.1": 5.16, "+0.1": 4.46, "+0.2": 4.23}, "conductivity_over_the_bulk's_if_all_states_had_one_lifetime": 1.13}}, "density_of_states_at_the_chemical_potential_per_eV_and_atom_of_the_conductor": 0.402, "the_bulk's_density_of_states": 0.198}}, "agreement_on_the_conductance_per_area": {"[001]": {"range_across_methods_as_percent_of_their_mean": 4, "it_is": "above the bulk's in every method"}, "[1-10]": {"range_across_methods_as_percent_of_their_mean": 28, "it_is": "above the bulk's in every method"}}, "inside_the_film": {"about": "In r²SCAN. The shares of the conductance along [001] weigh each state by its projections on the atoms' spheres, which favour d orbitals.", "layers": 4, "spacings_of_the_top_layers_in_the_bulk_and_here_A": [[2.117, 2.126], [2.117, 2.099], [2.117, 2.126]], "percent_of_the_conductance_by_layer_from_the_top": [["AlIr", 29.5], ["AlIr", 20.5], ["AlIr", 20.5], ["AlIr", 29.5]]}, "structure_in_r²SCAN": {"repeat_A": [[2.994, 0.0, 0.0], [0.0, 4.2342, 0.0]], "currents'_directions": {"[001]": [1.0, 0.0, 0.0], "[1-10]": [0.0, 1.0, 0.0]}, "atoms_A": [["Al", 1.497, 0.0, 7.435], ["Ir", 0.0, 2.117, 7.613], ["Al", 1.497, 2.117, 9.615], ["Ir", 0.0, 0.0, 9.685], ["Al", 1.497, 0.0, 11.785], ["Ir", 0.0, 2.117, 11.715], ["Al", 1.497, 2.117, 13.965], ["Ir", 0.0, 0.0, 13.787]]}, "run_times": ["r²SCAN relaxation of a bulk crystal, in VASP, 2 runs (2 atoms): 14 to 30 s each on 16 vCPUs (AMD EPYC, Intel Xeon).", "r²SCAN bands of a bulk crystal, in VASP (2 atoms): 259 s on 16 vCPUs (AMD EPYC).", "PBEsol relaxation of a bulk crystal, in VASP, 2 runs (2 atoms): 6 to 9 s each on 16 vCPUs (AMD EPYC, Intel Xeon).", "PBEsol bands of a bulk crystal, in VASP (2 atoms): 107 s on 16 vCPUs (AMD EPYC).", "RPBE relaxation of a bulk crystal, in VASP, 2 runs (2 atoms): 5 to 11 s each on 16 vCPUs (Intel Xeon).", "RPBE bands of a bulk crystal, in VASP (2 atoms): 81 s on 16 vCPUs (AMD EPYC).", "PBEsol bands with spin–orbit coupling of a bulk crystal, in VASP (2 atoms): 202 s on 16 vCPUs (Intel Xeon).", "PBEsol relaxation of a film, in VASP, 2 runs (8 atoms): 98 to 115 s each on 16 vCPUs (AMD EPYC, Intel Xeon).", "r²SCAN relaxation of a film, in VASP (8 atoms): 197 s on 16 vCPUs (AMD EPYC).", "r²SCAN single point of a film, in VASP, 2 runs (8 atoms): 298 to 332 s each on 16 vCPUs (Intel Xeon).", "r²SCAN bands of a film, in VASP (8 atoms): 2,120 s on 16 vCPUs (AMD EPYC).", "r²SCAN single point of a bulk crystal, in VASP (2 atoms): 103 s on 16 vCPUs (AMD EPYC).", "PBEsol bands of a film, in VASP (8 atoms): 673 s on 16 vCPUs (Intel Xeon).", "PBEsol single point of a bulk crystal, in VASP (2 atoms): 40 s on 16 vCPUs (AMD EPYC).", "RPBE bands of a film, in VASP (8 atoms): 539 s on 16 vCPUs (Intel Xeon).", "RPBE single point of a bulk crystal, in VASP (2 atoms): 69 s on 16 vCPUs (AMD EPYC).", "PBEsol bands with spin–orbit coupling of a film, in VASP (8 atoms): 3,440 s on 16 vCPUs (AMD EPYC)."]}